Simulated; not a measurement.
{"formula": "Cr2TiS4", "space_group": "Cm", "property": "Bader charges", "method": {"name": "r²SCAN, with Bader's analysis of the density", "program": "our DFT code", "known_error": "In our tests on over 100 crystals, our DFT code's and VASP's mean charges of an element differed by 0.01 e in the median, and by about 0.3 e at most, in perchlorates, where our DFT code's match a calculation with all the electrons."}, "notes": ["Sites are numbered by element in the order of the structure's list, and are given only where an element's atoms differ by 0.05 e or more.", "A Bader charge is not an oxidation state: in a salt it's usually smaller, and in an alloy it also counts how the atoms share the space.", "Our own script averages the atoms' charges, and gives any maximum of the density on a bond between two like atoms of a non-metal or metalloid to those atoms.", "The remaining notes are on the crystal's structure and ground state.", "r²SCAN can choose the wrong magnetic order, or give one to a crystal that really has none."], "caution": "The crystal's structure or ground state is in some doubt; see the notes after the results.", "values": {"mean_charges_e": {"Cr": 1.31, "Ti": 1.71, "S": -1.08}, "charges_of_unlike_sites_e": {"Cr1": 1.35, "Cr2": 1.26, "S1": -1.07, "S2": -1.02, "S3": -1.11, "S4": -1.14}, "mean_basin_volumes_Å3": {"Cr": 10.0, "Ti": 9.3, "S": 22.5}}, "structure": {"cell": {"a": 12.851, "b": 3.465, "c": 5.984, "beta": 116.51}, "sites": [["Cr", "2a", 0, 0, 0], ["Cr", "2a", 0.26, 0, 0.2762], ["Ti", "2a", 0.5201, 0, 0.5558], ["S", "2a", 0.1367, 0, 0.8288], ["S", "2a", 0.3824, 0, 0.7342], ["S", "2a", 0.6244, 0, 0.2954], ["S", "2a", 0.892, 0, 0.2481]], "relaxed_in": "r²SCAN", "starting_structure": "a calculated one from the Materials Project"}, "ground_state": {"method": "r²SCAN", "program": "our DFT code", "energy_above_hull_meV_per_atom": 21, "magnetic_order": "antiferromagnetic"}, "notes_on_the_results": {"notes": ["The remaining notes are on the crystal's structure and ground state.", "Another structure of this formula, one from the Materials Project in space group C2/m, lies 10 meV per atom below the crystal.", "Calculated moments can open a gap as narrow as this crystal's in one that is really a metal, as r²SCAN's do in TaSe₂, though a real gap may also be wider."]}, "run_times": {"this_property": ["Our DFT code, r²SCAN single point with Bader charges (14 atoms, 392 k-points, spin-polarised): 97 s on 16 vCPUs (AMD EPYC)."]}}